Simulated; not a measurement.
{"material": "FeNi on Si(001)", "family": "metallic compounds on silicon and germanium", "design": {"semiconductor": "Si", "face": "(001)", "contact": "FeNi"}, "method": "Our DFT code. The contact is strained by up to 7% to fit the semiconductor's face, in up to eight orientations. For each, the learned potential PET-MAD searches where the two crystals end and how their outer atoms lie. Cells are ranked by its interface energy plus its energy for straining 1 nm of the contact. The lowest four, of those within 0.4 J/m² of the lowest, are relaxed in r²SCAN with PAW at 480 eV. Each alternates semiconductor and contact, with no vacuum and two interfaces, which are searched separately. Unless the face is polar, its barrier is the mean of the two. The electrostatic potential in the semiconductor's middle places the bulk's HSE06 band edges against r²SCAN's Fermi level, and the result is the mean over the cells. A cell's k-mesh is shifted to leave out the zone's centre and its other high-symmetry points, so that r²SCAN's narrow gap holds the Fermi level back less. VASP supplied the edges' small steps from the k-mesh to the true extrema, and the valence edge's rise by spin–orbit coupling.", "check_against_measurements": {"summary": "This method failed its comparison with measurements on such contacts. Against published barriers of 12 compound contacts on Si and Ge, half of them sputtered nitrides and most with one reading, it was 0.30 eV off (root mean square). The difference between two contacts was 0.36 eV off, which is worse than the 0.26 eV of predicting none, and had the right sign in only 7 of 18 pairs that differ by 0.2 eV or more. Three of the nitrides, including the worst miss, had an amorphous layer at the interface, which the calculation lacks, but it fails without them too. SiGe and interface energies are unchecked. So these values are this method's, and aren't known to be a real contact's.", "properties": {}}, "no_result": "1 of its 1 cells gave no result, as their electrons didn't reach self-consistency, their distances or energies were impossible, or their runs were lost.", "run_times": ["structure search with the learned potential PET-MAD, 7 runs (141 to 230 atoms): 605 to 1,718 s each on 16 vCPUs (AMD EPYC, Intel Xeon)."]}